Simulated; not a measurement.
{"material": "amorphous SiO₂/largely crystalline HfO₂ with an oxide layer of 75% Be and 25% In", "family": "dipole layers between amorphous silica and largely crystalline hafnia", "design": {"dopant": "In", "codopant": "Be", "share": 75}, "added_cations_1e14_per_cm2": {"Be": 5.44, "In": 1.81}, "method": "Learned potentials made this structure. NEP89 quenched the two films, and PET-MAD relaxed them, and then, with every mass set to 25 u, melted the middle of the stack at 5000 K, held it at 3200 K for 4.5 ps, cooled it to 1400 K in 9 ps and then to 100 K, and relaxed it. r²SCAN at 500 eV (PAW, Γ point, dipole correction) then relaxed it for up to 12 steps, towards 0.12 eV/Å. Atoms tagged 0 stayed where the potentials put them, and those tagged 2 moved as one body. The undoped stacks' and crystalline oxides' values were calculated beforehand in the DFT code, with the same PAW files. A threshold shift is the vacuum step of a blank, which is the same stack with a layer of HfO₂, less this stack's.", "check_against_measurements": "This method missed its check: for six elements, differences between mean shifts were 0.32 V off, where 0.25 was allowed and predicting no change gives 0.44. That supports a large change's direction, and not its size. The other quantities are unchecked. No measured shift was compared for Be. No measured shift was compared for In.", "limits": "There is no silicon channel, gate metal or fixed charge, and the layer was put at the interface by hand. The potentials have no explicit long-range electrostatics. PET-MAD's energies favour large dipoles more than r²SCAN's do, so it probably exaggerates differences between layers. The slab's free faces can set its gap. The melt's height is fixed by an assumed volume for each oxide, which the added thickness mostly repeats.", "note": "This is one small glass. Its step scatters from glass to glass by 0.6 to 1.2 V, depending on the layer, so only the mean of many is a prediction. A state's shares are as the DFT code divides it among the atoms, and another division would give other shares.", "zero_of_the_shifts": "The blank only adds HfO₂ to HfO₂, which should shift nothing, yet its vacuum step lies 0.26 ± 0.05 V from that of the stack with no layer, for an unknown cause. So the zero of these shifts is unsure by about that much, and those from the blank were mostly more negative than the measured ones.", "threshold_shift_of_all_cells_V": {"mean": 0.143, "standard_error": 0.076, "cells": 128, "mean_from_the_stack_with_no_layer": 0.407}, "r2SCAN": {"vacuum_step_hafnia_less_silica_eV": -1.66, "slab_gap_eV": 3.434, "highest_filled_state_shares": {"O": 0.94, "Si": 0.03, "Hf": 0.01, "In": 0.0, "Be": 0.02}, "lowest_empty_state_shares": {"O": 0.53, "Si": 0.03, "Hf": 0.07, "In": 0.35, "Be": 0.02}, "threshold_shift_V": 0.644, "largest_force_left_eV_per_angstrom": 0.074, "dopants": {"Be": {"effective_coordination_number": 3.37, "oxygen_bond_angstrom": 1.608, "share_of_its_oxygens_on_Si": 0.41, "share_of_its_oxygens_on_Hf": 0.53}, "In": {"effective_coordination_number": 4.17, "oxygen_bond_angstrom": 2.104, "share_of_its_oxygens_on_Si": 0.56, "share_of_its_oxygens_on_Hf": 0.56}}, "Si_O_Si_bridges": 43, "oxygens_on_one_Si": 10, "O_O_bonds": 0}, "structure_from_the_learned_potentials": {"cell_angstrom": [10.5, 10.5, 28.0], "elements": "O Si O O O Si Si Si Si O O Si O O O O Si O O O O O O Si O Si O O O O O Si O O O O Si O O Si O O Si O Si Si O O O Si Si Si Si O Si Si O Si O O O Si Si O O O O O O O O O O Hf O O O Hf Hf Hf O O O Hf O O O O Hf Hf Hf Hf O Hf Hf O O O O O Hf Hf O O O Hf Hf Hf O O O O O O O Hf O O O O O O O Hf O O Hf Hf Hf O O Hf O O O O Hf O O O O O O Hf O O In O O O Be O O Be Be Be Be O Be In O", "tags": "10011101111111000001100011010111011110101011100001010001110100000111000122221112212121111111212211222121222122221112111221121212211122112211221211111111111111111", "positions_angstrom": [[2.694, 2.52, 9.791], [4.524, 10.298, 5.94], [1.972, 4.996, 6.486], [3.199, 10.446, 9.854], [0.782, 4.076, 9.176], [5.143, 1.74, 11.939], [3.104, 3.962, 7.056], [1.007, 8.162, 12.15], [6.087, 9.259, 11.136], [0.884, 8.126, 10.551], [1.12, 6.645, 12.857], [9.914, 1.082, 10.814], [2.266, 4.731, 11.249], [9.45, 2.453, 10.191], [4.598, 0.019, 7.578], [3.506, 0.895, 5.277], [0.924, 6.164, 6.951], [7.426, 4.479, 6.333], [9.435, 8.549, 8.65], [2.049, 9.277, 12.652], [7.704, 9.084, 11.487], [1.912, 10.171, 6.881], [0.801, 6.593, 8.52], [9.848, 1.529, 6.284], [10.03, 8.616, 12.77], [8.583, 5.735, 11.404], [3.828, 8.836, 5.716], [5.793, 0.306, 11.438], [4.62, 3.964, 6.389], [1.631, 8.601, 15.084], [7.269, 4.95, 10.934], [10.316, 7.491, 9.48], [3.237, 8.404, 8.234], [5.499, 1.89, 13.472], [8.452, 6.372, 12.901], [4.895, 5.597, 10.516], [2.578, 1.191, 10.653], [7.57, 10.186, 7.533], [2.552, 4.478, 14.004], [2.565, 8.672, 6.76], [9.366, 0.662, 12.31], [9.697, 3.078, 6.691], [9.797, 3.956, 9.781], [5.628, 7.948, 12.014], [2.488, 5.434, 12.741], [2.15, 1.126, 6.16], [9.974, 0.565, 7.597], [9.91, 5.659, 6.567], [6.497, 2.114, 6.92], [2.32, 4.082, 9.765], [7.138, 0.727, 6.35], [8.761, 9.658, 12.547], [8.919, 4.444, 7.039], [8.658, 4.427, 8.657], [4.135, 9.626, 8.863], [5.906, 4.418, 10.172], [5.448, 9.029, 9.652], [2.193, 9.869, 14.193], [6.092, 4.233, 8.535], [1.0, 0.88, 10.899], [2.488, 2.455, 7.056], [8.942, 10.105, 8.415], [6.124, 3.7, 6.992], [1.508, 7.546, 6.277], [8.492, 1.073, 5.505], [9.788, 4.666, 11.248], [9.009, 0.085, 9.935], [9.105, 6.835, 10.327], [3.309, 4.565, 8.521], [6.03, 0.002, 5.404], [0.724, 1.404, 5.427], [5.552, 2.952, 10.896], [3.378, 2.788, 20.905], [5.128, 3.904, 21.187], [10.381, 5.314, 20.705], [5.121, 5.275, 22.656], [3.22, 7.022, 16.967], [6.822, 10.363, 18.626], [6.833, 5.226, 18.63], [6.881, 1.321, 22.296], [6.878, 0.065, 20.714], [4.025, 2.484, 15.491], [1.627, 0.025, 22.668], [4.772, 2.943, 17.273], [6.875, 8.038, 20.897], [5.07, 9.343, 19.115], [1.54, 6.8, 18.705], [8.104, 9.768, 14.019], [1.761, 8.361, 17.11], [3.389, 0.223, 18.511], [10.428, 5.609, 18.546], [8.79, 2.925, 17.47], [3.366, 5.315, 20.705], [10.151, 6.633, 14.517], [8.631, 3.903, 21.19], [8.624, 5.278, 22.657], [8.333, 1.149, 18.223], [1.573, 0.315, 17.11], [8.633, 0.026, 22.666], [5.128, 0.026, 22.67], [5.125, 9.156, 21.197], [3.276, 5.599, 18.463], [3.375, 0.064, 20.713], [9.773, 9.788, 16.707], [10.38, 2.788, 20.907], [3.371, 6.566, 22.29], [1.628, 3.906, 21.193], [10.38, 0.226, 18.486], [10.38, 0.066, 20.709], [10.374, 8.04, 20.9], [5.132, 2.468, 22.716], [1.62, 7.718, 22.72], [10.124, 4.405, 17.03], [5.027, 4.15, 19.066], [5.373, 1.123, 17.989], [3.379, 1.319, 22.296], [8.646, 4.142, 19.139], [8.705, 9.266, 19.039], [3.607, 9.457, 16.989], [1.631, 2.468, 22.723], [5.126, 7.716, 22.718], [3.647, 6.502, 12.63], [0.047, 7.118, 16.642], [6.873, 6.569, 22.286], [9.373, 2.399, 15.603], [6.871, 5.314, 20.701], [5.018, 8.038, 16.89], [8.626, 9.156, 21.193], [10.38, 1.317, 22.297], [1.09, 0.608, 14.533], [1.599, 9.477, 19.042], [8.682, 8.115, 17.101], [6.882, 2.789, 20.902], [8.621, 7.718, 22.717], [6.837, 3.73, 17.215], [1.618, 4.245, 18.916], [1.624, 9.156, 21.193], [3.374, 8.039, 20.906], [5.447, 7.482, 15.132], [0.17, 2.148, 18.276], [1.625, 5.276, 22.667], [8.629, 2.469, 22.723], [8.464, 6.534, 18.334], [10.374, 6.57, 22.29], [3.478, 4.473, 16.848], [6.867, 9.052, 17.071], [9.526, 0.498, 14.95], [1.505, 2.906, 16.076], [10.342, 4.818, 14.611], [3.502, 1.482, 11.932], [4.376, 1.415, 14.411], [5.393, 6.555, 18.233], [8.367, 7.301, 15.289], [4.699, 6.641, 11.591], [2.854, 3.699, 15.383], [0.105, 3.663, 15.635], [1.589, 1.337, 15.906], [3.042, 2.161, 18.202], [1.592, 2.902, 17.906], [6.867, 7.546, 13.771], [3.602, 0.052, 14.434]]}, "structure_after_r2SCAN": {"cell_angstrom": [10.5, 10.5, 28.0], "elements": "O Si O O O Si Si Si Si O O Si O O O O Si O O O O O O Si O Si O O O O O Si O O O O Si O O Si O O Si O Si Si O O O Si Si Si Si O Si Si O Si O O O Si Si O O O O O O O O O O Hf O O O Hf Hf Hf O O O Hf O O O O Hf Hf Hf Hf O Hf Hf O O O O O Hf Hf O O O Hf Hf Hf O O O O O O O Hf O O O O O O O Hf O O Hf Hf Hf O O Hf O O O O Hf O O O O O O Hf O O In O O O Be O O Be Be Be Be O Be In O", "tags": "10011101111111000001100011010111011110101011100001010001110100000111000122221112212121111111212211222121222122221112111221121212211122112211221211111111111111111", "positions_angstrom": [[2.658, 2.515, 9.778], [4.524, 10.298, 5.94], [1.972, 4.996, 6.486], [3.182, 10.446, 9.847], [0.745, 4.045, 9.139], [5.064, 1.751, 11.946], [3.104, 3.962, 7.056], [0.896, 8.173, 12.123], [6.016, 9.282, 11.106], [0.827, 8.125, 10.529], [0.965, 6.66, 12.812], [9.865, 1.091, 10.832], [2.184, 4.756, 11.188], [9.396, 2.478, 10.256], [4.598, 0.019, 7.578], [3.506, 0.895, 5.277], [0.924, 6.164, 6.951], [7.426, 4.479, 6.333], [9.435, 8.549, 8.65], [1.901, 9.322, 12.599], [7.622, 9.066, 11.369], [1.912, 10.171, 6.881], [0.801, 6.593, 8.52], [9.848, 1.529, 6.284], [9.896, 8.593, 12.71], [8.518, 5.734, 11.359], [3.828, 8.836, 5.716], [5.732, 0.32, 11.456], [4.62, 3.964, 6.389], [1.296, 8.683, 14.98], [7.251, 4.877, 10.908], [10.284, 7.468, 9.461], [3.237, 8.404, 8.234], [5.345, 1.906, 13.498], [8.295, 6.417, 12.822], [4.886, 5.607, 10.522], [2.527, 1.183, 10.632], [7.57, 10.186, 7.533], [2.337, 4.544, 13.914], [2.565, 8.672, 6.76], [9.265, 0.634, 12.304], [9.697, 3.078, 6.691], [9.775, 3.958, 9.787], [5.488, 7.994, 11.976], [2.322, 5.501, 12.663], [2.15, 1.126, 6.16], [9.974, 0.565, 7.597], [9.91, 5.659, 6.567], [6.497, 2.114, 6.92], [2.278, 4.075, 9.729], [7.138, 0.727, 6.35], [8.632, 9.62, 12.474], [8.919, 4.444, 7.039], [8.658, 4.427, 8.657], [4.135, 9.626, 8.863], [5.868, 4.405, 10.166], [5.441, 9.036, 9.617], [1.978, 9.927, 14.132], [6.092, 4.233, 8.535], [0.95, 0.884, 10.896], [2.488, 2.455, 7.056], [8.942, 10.105, 8.415], [6.124, 3.7, 6.992], [1.508, 7.546, 6.277], [8.492, 1.073, 5.505], [9.769, 4.708, 11.235], [8.992, 0.1, 9.926], [9.042, 6.822, 10.271], [3.309, 4.565, 8.521], [6.03, 0.002, 5.404], [0.724, 1.404, 5.427], [5.483, 2.948, 10.897], [2.94, 2.876, 20.728], [4.69, 3.992, 21.009], [9.943, 5.403, 20.527], [4.684, 5.363, 22.478], [2.815, 7.079, 16.82], [6.407, 10.427, 18.445], [6.43, 5.305, 18.456], [6.443, 1.41, 22.119], [6.441, 0.153, 20.537], [3.63, 2.499, 15.356], [1.189, 0.113, 22.491], [4.392, 3.012, 17.124], [6.438, 8.127, 20.72], [4.658, 9.417, 18.944], [1.142, 6.862, 18.581], [7.912, 9.722, 13.914], [1.365, 8.423, 17.01], [2.979, 0.316, 18.349], [10.022, 5.681, 18.364], [8.361, 2.998, 17.258], [2.928, 5.403, 20.527], [9.871, 6.662, 14.399], [8.194, 3.991, 21.012], [8.187, 5.366, 22.479], [7.91, 1.212, 17.994], [1.204, 0.445, 16.989], [8.196, 0.114, 22.489], [4.691, 0.114, 22.492], [4.688, 9.244, 21.019], [2.876, 5.664, 18.302], [2.937, 0.152, 20.535], [9.443, 9.832, 16.555], [9.943, 2.876, 20.73], [2.934, 6.654, 22.113], [1.191, 3.994, 21.016], [9.968, 0.326, 18.322], [9.942, 0.154, 20.531], [9.936, 8.128, 20.723], [4.694, 2.556, 22.538], [1.183, 7.807, 22.542], [9.685, 4.488, 16.842], [4.623, 4.221, 18.9], [4.96, 1.184, 17.813], [2.942, 1.407, 22.119], [8.21, 4.193, 18.952], [8.287, 9.351, 18.867], [3.192, 9.507, 16.862], [1.193, 2.556, 22.546], [4.688, 7.804, 22.541], [3.467, 6.586, 12.518], [-0.326, 7.171, 16.532], [6.435, 6.657, 22.108], [9.037, 2.457, 15.417], [6.433, 5.402, 20.523], [4.612, 8.09, 16.745], [8.188, 9.244, 21.015], [9.942, 1.405, 22.119], [0.904, 0.702, 14.414], [1.165, 9.549, 18.882], [8.293, 8.19, 16.957], [6.444, 2.877, 20.725], [8.184, 7.806, 22.54], [6.421, 3.821, 17.024], [1.194, 4.314, 18.73], [1.186, 9.244, 21.016], [2.936, 8.127, 20.728], [5.129, 7.444, 15.039], [-0.264, 2.242, 18.104], [1.187, 5.364, 22.489], [8.192, 2.557, 22.546], [8.053, 6.614, 18.187], [9.936, 6.658, 22.112], [3.114, 4.543, 16.688], [6.471, 9.099, 16.906], [9.322, 0.557, 14.796], [1.141, 3.004, 15.958], [10.094, 4.855, 14.439], [3.426, 1.483, 11.927], [4.118, 1.438, 14.325], [4.978, 6.632, 18.102], [8.041, 7.258, 15.198], [4.576, 6.674, 11.533], [2.518, 3.773, 15.27], [-0.255, 3.718, 15.49], [1.327, 1.452, 15.781], [2.648, 2.259, 18.066], [1.184, 2.977, 17.736], [6.61, 7.562, 13.728], [3.415, 0.046, 14.382]]}, "run_times": ["melt and quench of 2 cells with the learned potential PET-MAD, 64 runs (161 atoms): 4,097 to 6,039 s each on 4 vCPUs (AMD EPYC).", "r²SCAN relaxation, 128 runs (161 atoms): 120 to 942 s each on 16 vCPUs (AMD EPYC, Intel Xeon).", "HSE06 single point, 4 runs (161 atoms): 430 to 622 s each on 16 vCPUs (AMD EPYC)."]}